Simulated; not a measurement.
{"series": "recombinative desorption, as the cover of the other sites changes (reaction: H* + H* → H₂(g); crystal: Si₀.₅Ge₀.₅; face: (001)-2×1; strain: that of growth on Si; at neighbouring atoms of two dimers in one row (Si–H and Ge–H))", "what_changes": "the cover of the other sites", "about": "These values are gathered from the members' own records, and the series may have further members that aren't given here. A pair of members is compared in the methods that have both. The methods disagree on it if two put it in opposite orders, each by more than any stated margin, and it's otherwise too close to tell if one is within that margin. Signs are counted likewise. A percentage is null where the mean size is within the margin. Agreement between methods doesn't show that they're right.", "quantities": [{"quantity": "the barrier from the lowest earlier minimum on the surface to the saddle, in eV", "methods_and_checks": [{"for": ["H"], "about": "Plane-wave PAW DFT on slabs in the DFT code, with no zero-point terms. A learned potential proposed the structures, r²SCAN+rVV10 converged them, and any other method is a single point on those. This sort of step missed our check against measurements. Against 6 measured barriers to the desorption of H₂ from Si, Ge and diamond, and of HCl and HBr from Ge, with zero-point terms added and the lowest of our mechanisms for each, r²SCAN+rVV10 was off by 0.33 eV on average (15% of their mean size), and too high in 4. On the same structures the error was 0.34 eV (15%) in HSE06-D3(BJ), 0.43 eV (19%) in rev-vdW-DF2, 0.49 eV (21%) in RPBE. Of 8 differences over 0.3 eV between those cases, r²SCAN+rVV10 had the right sign in 8, and was off by 0.63 eV (39%) on average. Most of the references rest on desorption peaks with an assumed prefactor, and are uncertain by about 15%. The largest misses, on diamond, are each for one mechanism. RPBE has no dispersion term, so can put a state that dispersion binds, as it does a large adsorbed molecule, far too high. The methods' agreement is therefore also counted without it. A value “on a cluster” is a hybrid's on the slab, corrected to the named method on a cluster that is cut from it, and so isn't independent of that hybrid's."}, {"for": ["none"], "about": "Plane-wave PAW DFT on slabs in the DFT code, with no zero-point terms. A learned potential proposed the structures, r²SCAN+rVV10 converged them, and any other method is a single point on those. This sort of step missed our check against measurements. Against 6 measured barriers to the desorption of H₂ from Si, Ge and diamond, and of HCl and HBr from Ge, with zero-point terms added and the lowest of our mechanisms for each, r²SCAN+rVV10 was off by 0.33 eV on average (15% of their mean size), and too high in 4. On the same structures the error was 0.34 eV (15%) in HSE06-D3(BJ), 0.43 eV (19%) in rev-vdW-DF2, 0.49 eV (21%) in RPBE. Of 8 differences over 0.3 eV between those cases, r²SCAN+rVV10 had the right sign in 8, and was off by 0.63 eV (39%) on average. Most of the references rest on desorption peaks with an assumed prefactor, and are uncertain by about 15%. The largest misses, on diamond, are each for one mechanism. RPBE has no dispersion term, so can put a state that dispersion binds, as it does a large adsorbed molecule, far too high. The methods' agreement is therefore also counted without it."}], "members": [{"member": "H", "r²SCAN+rVV10": 2.03, "HSE06-D3(BJ)": 2.01, "rev-vdW-DF2": 1.67, "RPBE": 1.71, "ωB97M-V on a cluster": 2.35}, {"member": "none", "note": "Its own record lists a doubt. The program warned of one of its states in HSE06-D3(BJ).", "r²SCAN+rVV10": 2.36, "HSE06-D3(BJ)": 2.51, "rev-vdW-DF2": 1.79, "RPBE": 1.78}], "agreement": {"margin": 0.03, "all methods but RPBE and ωB97M-V on a cluster": {"on_each_member's_sign": {"agree": 2, "disagree": 0}, "on_each_pair's_order": {"agree": 1, "disagree": 0}}, "all methods": {"on_each_member's_sign": {"agree": 2, "disagree": 0}, "on_each_pair's_order": {"agree": 1, "disagree": 0}}, "HSE06-D3(BJ) against r²SCAN+rVV10": {"on_each_member's_sign": {"agree": 2, "disagree": 0}, "on_each_pair's_order": {"agree": 1, "disagree": 0}, "mean_difference": 0.065, "mean_absolute_difference_as_percent_of_the_mean_size": 3.9, "mean_absolute_difference_in_changes_between_members_as_percent_of_their_mean_size": 51.5}, "rev-vdW-DF2 against r²SCAN+rVV10": {"on_each_member's_sign": {"agree": 2, "disagree": 0}, "on_each_pair's_order": {"agree": 1, "disagree": 0}, "mean_difference": -0.465, "mean_absolute_difference_as_percent_of_the_mean_size": 21.2, "mean_absolute_difference_in_changes_between_members_as_percent_of_their_mean_size": 63.6}, "RPBE against r²SCAN+rVV10": {"on_each_member's_sign": {"agree": 2, "disagree": 0}, "on_each_pair's_order": {"agree": 1, "disagree": 0}, "mean_difference": -0.45, "mean_absolute_difference_as_percent_of_the_mean_size": 20.5, "mean_absolute_difference_in_changes_between_members_as_percent_of_their_mean_size": 78.8}}}, {"quantity": "the largest rise on the whole way from the reactants to the products, any desorption included, in eV", "methods_and_checks": [{"for": ["H"], "about": "Plane-wave PAW DFT on slabs in the DFT code, with no zero-point terms. A learned potential proposed the structures, r²SCAN+rVV10 converged them, and any other method is a single point on those. This sort of step missed our check against measurements. Against 6 measured barriers to the desorption of H₂ from Si, Ge and diamond, and of HCl and HBr from Ge, with zero-point terms added and the lowest of our mechanisms for each, r²SCAN+rVV10 was off by 0.33 eV on average (15% of their mean size), and too high in 4. On the same structures the error was 0.34 eV (15%) in HSE06-D3(BJ), 0.43 eV (19%) in rev-vdW-DF2, 0.49 eV (21%) in RPBE. Of 8 differences over 0.3 eV between those cases, r²SCAN+rVV10 had the right sign in 8, and was off by 0.63 eV (39%) on average. Most of the references rest on desorption peaks with an assumed prefactor, and are uncertain by about 15%. The largest misses, on diamond, are each for one mechanism. RPBE has no dispersion term, so can put a state that dispersion binds, as it does a large adsorbed molecule, far too high. The methods' agreement is therefore also counted without it. A value “on a cluster” is a hybrid's on the slab, corrected to the named method on a cluster that is cut from it, and so isn't independent of that hybrid's."}, {"for": ["none"], "about": "Plane-wave PAW DFT on slabs in the DFT code, with no zero-point terms. A learned potential proposed the structures, r²SCAN+rVV10 converged them, and any other method is a single point on those. This sort of step missed our check against measurements. Against 6 measured barriers to the desorption of H₂ from Si, Ge and diamond, and of HCl and HBr from Ge, with zero-point terms added and the lowest of our mechanisms for each, r²SCAN+rVV10 was off by 0.33 eV on average (15% of their mean size), and too high in 4. On the same structures the error was 0.34 eV (15%) in HSE06-D3(BJ), 0.43 eV (19%) in rev-vdW-DF2, 0.49 eV (21%) in RPBE. Of 8 differences over 0.3 eV between those cases, r²SCAN+rVV10 had the right sign in 8, and was off by 0.63 eV (39%) on average. Most of the references rest on desorption peaks with an assumed prefactor, and are uncertain by about 15%. The largest misses, on diamond, are each for one mechanism. RPBE has no dispersion term, so can put a state that dispersion binds, as it does a large adsorbed molecule, far too high. The methods' agreement is therefore also counted without it."}], "members": [{"member": "H", "r²SCAN+rVV10": 2.07, "HSE06-D3(BJ)": 2.11, "rev-vdW-DF2": 1.93, "RPBE": 1.83}, {"member": "none", "note": "Its own record lists a doubt. The program warned of one of its states in HSE06-D3(BJ).", "r²SCAN+rVV10": 2.36, "HSE06-D3(BJ)": 2.51, "rev-vdW-DF2": 1.79, "RPBE": 1.78}], "agreement": {"margin": 0.03, "all methods but RPBE": {"on_each_member's_sign": {"agree": 2, "disagree": 0}, "on_each_pair's_order": {"agree": 0, "disagree": 1}}, "all methods": {"on_each_member's_sign": {"agree": 2, "disagree": 0}, "on_each_pair's_order": {"agree": 0, "disagree": 1}}, "HSE06-D3(BJ) against r²SCAN+rVV10": {"on_each_member's_sign": {"agree": 2, "disagree": 0}, "on_each_pair's_order": {"agree": 1, "disagree": 0}, "mean_difference": 0.095, "mean_absolute_difference_as_percent_of_the_mean_size": 4.3, "mean_absolute_difference_in_changes_between_members_as_percent_of_their_mean_size": 37.9}, "rev-vdW-DF2 against r²SCAN+rVV10": {"on_each_member's_sign": {"agree": 2, "disagree": 0}, "on_each_pair's_order": {"agree": 0, "disagree": 1}, "mean_difference": -0.355, "mean_absolute_difference_as_percent_of_the_mean_size": 16.0, "mean_absolute_difference_in_changes_between_members_as_percent_of_their_mean_size": 148.3}, "RPBE against r²SCAN+rVV10": {"on_each_member's_sign": {"agree": 2, "disagree": 0}, "on_each_pair's_order": {"agree": 0, "disagree": 1}, "mean_difference": -0.41, "mean_absolute_difference_as_percent_of_the_mean_size": 18.5, "mean_absolute_difference_in_changes_between_members_as_percent_of_their_mean_size": 117.2}}}, {"quantity": "the reaction energy, in eV", "methods_and_checks": [{"for": ["H"], "about": "Plane-wave PAW DFT on slabs in the DFT code, with no zero-point terms. A learned potential proposed the structures, r²SCAN+rVV10 converged them, and any other method is a single point on those. This sort of step missed our check against measurements. Against 6 measured barriers to the desorption of H₂ from Si, Ge and diamond, and of HCl and HBr from Ge, with zero-point terms added and the lowest of our mechanisms for each, r²SCAN+rVV10 was off by 0.33 eV on average (15% of their mean size), and too high in 4. On the same structures the error was 0.34 eV (15%) in HSE06-D3(BJ), 0.43 eV (19%) in rev-vdW-DF2, 0.49 eV (21%) in RPBE. Of 8 differences over 0.3 eV between those cases, r²SCAN+rVV10 had the right sign in 8, and was off by 0.63 eV (39%) on average. Most of the references rest on desorption peaks with an assumed prefactor, and are uncertain by about 15%. The largest misses, on diamond, are each for one mechanism. RPBE has no dispersion term, so can put a state that dispersion binds, as it does a large adsorbed molecule, far too high. The methods' agreement is therefore also counted without it. A value “on a cluster” is a hybrid's on the slab, corrected to the named method on a cluster that is cut from it, and so isn't independent of that hybrid's."}, {"for": ["none"], "about": "Plane-wave PAW DFT on slabs in the DFT code, with no zero-point terms. A learned potential proposed the structures, r²SCAN+rVV10 converged them, and any other method is a single point on those. This sort of step missed our check against measurements. Against 6 measured barriers to the desorption of H₂ from Si, Ge and diamond, and of HCl and HBr from Ge, with zero-point terms added and the lowest of our mechanisms for each, r²SCAN+rVV10 was off by 0.33 eV on average (15% of their mean size), and too high in 4. On the same structures the error was 0.34 eV (15%) in HSE06-D3(BJ), 0.43 eV (19%) in rev-vdW-DF2, 0.49 eV (21%) in RPBE. Of 8 differences over 0.3 eV between those cases, r²SCAN+rVV10 had the right sign in 8, and was off by 0.63 eV (39%) on average. Most of the references rest on desorption peaks with an assumed prefactor, and are uncertain by about 15%. The largest misses, on diamond, are each for one mechanism. RPBE has no dispersion term, so can put a state that dispersion binds, as it does a large adsorbed molecule, far too high. The methods' agreement is therefore also counted without it."}], "members": [{"member": "H", "r²SCAN+rVV10": 2.07, "HSE06-D3(BJ)": 2.11, "rev-vdW-DF2": 1.93, "RPBE": 1.78}, {"member": "none", "note": "Its own record lists a doubt.", "r²SCAN+rVV10": 1.34, "HSE06-D3(BJ)": 1.28, "rev-vdW-DF2": 1.01, "RPBE": 0.82}], "agreement": {"margin": 0.03, "all methods but RPBE": {"on_each_member's_sign": {"agree": 2, "disagree": 0}, "on_each_pair's_order": {"agree": 1, "disagree": 0}}, "all methods": {"on_each_member's_sign": {"agree": 2, "disagree": 0}, "on_each_pair's_order": {"agree": 1, "disagree": 0}}, "HSE06-D3(BJ) against r²SCAN+rVV10": {"on_each_member's_sign": {"agree": 2, "disagree": 0}, "on_each_pair's_order": {"agree": 1, "disagree": 0}, "mean_difference": -0.01, "mean_absolute_difference_as_percent_of_the_mean_size": 2.9, "mean_absolute_difference_in_changes_between_members_as_percent_of_their_mean_size": 13.7}, "rev-vdW-DF2 against r²SCAN+rVV10": {"on_each_member's_sign": {"agree": 2, "disagree": 0}, "on_each_pair's_order": {"agree": 1, "disagree": 0}, "mean_difference": -0.235, "mean_absolute_difference_as_percent_of_the_mean_size": 13.8, "mean_absolute_difference_in_changes_between_members_as_percent_of_their_mean_size": 26.0}, "RPBE against r²SCAN+rVV10": {"on_each_member's_sign": {"agree": 2, "disagree": 0}, "on_each_pair's_order": {"agree": 1, "disagree": 0}, "mean_difference": -0.405, "mean_absolute_difference_as_percent_of_the_mean_size": 23.8, "mean_absolute_difference_in_changes_between_members_as_percent_of_their_mean_size": 31.5}}}]}